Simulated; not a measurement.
{"formula": "Au2SiSb", "space_group": "R-3m", "property": "Mössbauer parameters", "of": {"nucleus": "121Sb"}, "method": {"name": "r²SCAN", "program": "dft", "known_error": "In our tests its isomer shifts missed 16 measured ones by 0.5 mm/s on average, and its quadrupole couplings missed 83 measured ones of various elements, three of them Sb's, by 10% in the median."}, "notes": ["The parameters are for atoms at rest. Velocities are for the γ ray of 37.13 keV. The coupling is eQVzz, for the ground level's tabulated quadrupole moment Q of −543 mb (Stone, IAEA, INDC(NDS)-0833, 2021).", "The isomer shift is against InSb, from the density at the nucleus by a straight line that is fitted to the measured shifts of 16 sites. In our tests that line put InSb itself at +0.47 mm/s, and not at zero. How well it ranks similar crystals hasn't been tested.", "Spin–orbit coupling is left out, which can move the gradients at and beside Au and Sb. In our tests it moved some heavy elements' by next to nothing, and Bi's in Bi₂Se₃ by over half."], "structure": {"cell": {"a": 3.888, "c": 18.476}, "sites": [["Au", "6c", 0, 0, 0.2646], ["Si", "3a", 0, 0, 0], ["Sb", "3b", 0, 0, 0.5]], "relaxed_in": "r²SCAN", "starting_structure": "a calculated one from the Alexandria database"}, "values": {"sites": {"Sb": {"isomer_shift_mm_per_s": -2.89, "quadrupole_coupling_mm_per_s": 1.42, "Vzz_1e21_V_per_m2": -3.25, "asymmetry": 0, "Vzz_axis": "along c"}}}, "ground_state": {"method": "r²SCAN", "program": "dft", "energy_above_hull_meV_per_atom": 119, "magnetic_order": "none"}, "notes_on_the_results": {"notes": ["By Löwdin's projections, Sb's valence shell holds 1.87 s and 3.30 p electrons, of which the p orbital along the axis of Vzz holds 1.12 electrons, and the two across it 1.09 each on average. These counts move charge from anions to cations, so they compare only between sites with like neighbours, and to about 0.03 electron. In our tests an imbalance of under 0.2 electron followed the gradient poorly. In a few test crystals an s electron was worth about −19 mm/s of shift, and a p electron +1."]}, "run_times": {"this_property": ["r²SCAN single point with electric field gradients (4 atoms, 13,500 k-points): 30 s on 16 vCPUs (Intel Xeon).", "r²SCAN single point with electric field gradients (4 atoms, 5,324 k-points): 45 s on 4 vCPUs (Intel Xeon).", "r²SCAN single point (4 atoms, 2,916 k-points): 38 s on 4 vCPUs (Intel Xeon).", "Together these used 14 vCPU-minutes."]}}